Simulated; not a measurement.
{"formula": "Ba3Co4Sn16", "space_group": "I4/mmm", "property": "relaxed structure and formation energy", "method": {"name": "r²SCAN", "program": "dft", "known_error": "On magnetic metals in our tests, it missed measured formation enthalpies by 0.08 eV per atom and volumes by 2% on average. Its competing phases and elements may have used any of our builds. Put on one zero, their energies agreed within 0.13 meV per atom in nine of ten, but about one magnetic run in fifty ended in another state."}, "notes": ["The values with spin–orbit coupling rest on a further run, with no atom moved and the spins started along c. All the others leave it out.", "The hull is built from a list of measured and predicted phases of these elements, in the same method. Most of those were relaxed by a learned potential and then loosely by DFT, which in a few left the potential's cell as it was.", "In our tests the cohesive energies of 22 transition metals missed by 0.4 eV per atom on average, and a compound carries its elements' errors in proportion.", "The states at the Fermi level are averaged over about 0.1 eV.", "A label such as Ba1 counts that element's sites, in the structure's order.", "Our list of phases has no other structure of this formula, so none was compared.", "r²SCAN puts the magnetic metals Cr, Fe and Co too low in energy beside many of their compounds, so one that has been made can seem unstable, most of all where that element is among its competing phases. In our tests, the formation energies of CoSb, Co₂P, Zr₂Co, HfCo₂, FeGe, FeSi and Cr₃Si lay about 0.1 to 0.2 eV per atom above measured ones, but those of Pt's alloys with Cr or Fe (CrPt₃, FePt, FePt₃ and Fe₃Pt) lay about as far below. r²SCAN puts grey tin, the reference for Sn, about 0.1 eV per atom too far below white tin, the metal (against the real difference in Mehl et al., arXiv:2010.07168). So a metal's formation energy can be about 0.1 eV too high for each Sn atom, as our fit to measured intermetallics also finds, with a wide scatter. That changes its energy above the hull only where elemental Sn is a competing phase."], "caution": "Some of these results are doubtful; see the notes after them.", "values": {"formation_energy_eV_per_atom": -0.168, "energy_above_hull_meV_per_atom": 104, "cohesive_energy_eV_per_atom": 3.52, "band_gap_eV": 0.0, "states_at_fermi_level_per_eV_per_atom": 0.52, "unenhanced_sommerfeld_coefficient_mJ_per_K2_per_mol_of_atoms": 1.23, "density_g_per_cm3": 7.04, "volume_Å3_per_atom": 26.13, "magnetic_order": "ferromagnetic", "kind_of_order_is_decided_in_this_method": false, "net_moment_μB_per_formula_unit": 1.1, "formation_energy_with_spin_orbit_eV_per_atom": -0.169, "band_gap_with_spin_orbit_eV": 0.0, "dimensions_of_bonding": 3, "is_polar": false, "nearest_neighbours_Å": {"Co–Sn": 2.59, "Sn–Sn": 2.78, "Ba–Sn": 3.72}, "neighbours": {"Ba1": "16 Sn (8 at 3.76 and 8 at 3.82 Å)", "Ba2": "16 Sn (4 at 3.72, 4 at 3.78 and 8 at 4.07 Å) and 2 Co at 4.04 Å", "Co": "6 Sn (4 at 2.59 and 2 at 2.60 Å) and 3 Ba (1 at 4.04 and 2 at 4.10 Å)", "Sn1 and Sn2": "5 Sn at 2.78 to 3.09 Å and 4 Ba at 3.72 to 3.78 Å", "Sn3": "2 Co at 2.60 Å (113° apart), 3 Sn (1 at 2.87 and 2 at 2.89 Å) and 2 Ba at 3.76 Å [4 more Sn at 3.47 Å]", "Sn4": "2 Co at 2.59 Å (144° apart), 8 Sn at 3.07 to 3.56 Å and 3 Ba (1 at 3.82 and 2 at 4.07 Å)"}, "lowest_mixture_of_other_formulas": [{"formula": "Sn", "share_of_atoms": 0.435}, {"formula": "BaSn2", "space_group": "P-3m1", "share_of_atoms": 0.391, "formation_energy_eV_per_atom": -0.696, "structure_is_from": "the Materials Project"}, {"formula": "Co", "share_of_atoms": 0.174}], "energy_above_that_mixture_meV_per_atom": 104}, "structure": {"cell": {"a": 6.959, "c": 24.822}, "sites": [["Ba", "2a", 0, 0, 0], ["Ba", "4d", 0, 0.5, 0.25], ["Co", "8g", 0, 0.5, 0.0873], ["Sn", "4e", 0, 0, 0.1975], ["Sn", "4e", 0, 0, 0.3094], ["Sn", "8j", 0.2061, 0.5, 0], ["Sn", "16m", 0.2445, 0.2445, 0.1196]], "relaxed_in": "r²SCAN", "before_relaxation": {"source": "a guess, made by putting other elements into a known structure and scaling its cell", "space_group": "I4/mmm", "cell": {"a": 6.947, "c": 23.91}, "sites": [["Ba", "2a", 0, 0, 0], ["Ba", "4d", 0, 0.5, 0.25], ["Co", "8g", 0, 0.5, 0.0894], ["Sn", "4e", 0, 0, 0.1944], ["Sn", "4e", 0, 0, 0.3076], ["Sn", "8j", 0.2239, 0.5, 0], ["Sn", "16m", 0.2456, 0.2456, 0.1301]]}}, "notes_on_the_results": {"notes": ["DFT reaches this structure both by itself and after a learned potential has taken the relaxation's first steps. No distortion of lower symmetry was looked for, except any that an order of spins or orbitals brings, so the crystal may be unstable against one.", "The formation energy is relative to bcc Ba, ferromagnetic fcc Co (lower in r²SCAN than its usual form) and grey Sn.", "The magnetic order is undecided, since the lowest states are too close to rank with confidence. DFT often gives a metal weak moments that the real one lacks, so this one's may not be real.", "Its states at the Fermi level have no value with spin–orbit coupling, since the ground state and the further runs with it and without it don't all have the same net moment, which may or may not be the coupling's doing."]}, "run_times": {"relaxation_and_ground_state": ["The learned potential PET-OMat, first guess at the structure, which DFT may not use (23 atoms): 15 s on 4 vCPUs (AMD EPYC).", "r²SCAN single point, 3 runs (23 atoms): from 35 s (72 k-points, light settings) to 78 s (25 k-points, spin-polarised) on 4 vCPUs (Intel Xeon), summing to 3.0 min.", "r²SCAN single point, 16 runs: from 17 s (23 atoms, 147 k-points) to 1.7 min (23 atoms, 72 k-points, spin-polarised, light settings) on 16 vCPUs, summing to 12 min.", "r²SCAN relaxation, 3 runs (23 atoms, spin-polarised): from 19 s (32 k-points, 7 steps) to 63 s (64 k-points, 5 steps) on 16 vCPUs, summing to 1.9 min.", "r²SCAN single point with band energies (23 atoms, 147 k-points, bands at 58 k-points, spin-polarised): 62 s on 16 vCPUs (Intel Xeon).", "r²SCAN single point with density of states, 2 runs (23 atoms, 75 k-points, 600-point k-mesh for the density of states, spin-polarised): 44 to 69 s each on 16 vCPUs (Intel Xeon).", "r²SCAN+SOC single point with density of states (23 atoms, 75 k-points, 600-point k-mesh for the density of states): 3.9 min on 16 vCPUs (Intel Xeon).", "Together these used 5.7 vCPU-hours."]}}